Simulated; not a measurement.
{"formula": "ScHfPd4Ga2", "space_group": "P-6m2", "property": "Bader charges", "method": {"name": "r²SCAN, with Bader's analysis of the density", "program": "our DFT code", "known_error": "In our tests on over 100 crystals, our DFT code's and VASP's mean charges of an element differed by 0.01 e in the median, and by about 0.3 e at most, in perchlorates, where our DFT code's match a calculation with all the electrons."}, "notes": ["A Bader charge is not an oxidation state: in a salt it's usually smaller, and in an alloy it also counts how the atoms share the space.", "Our own script averages the atoms' charges, and gives any maximum of the density on a bond between two like atoms of a non-metal or metalloid to those atoms.", "Electrons between the atoms, as in an electride, count as an atom's unless the density has a maximum there.", "The values leave out spin–orbit coupling."], "values": {"mean_charges_e": {"Sc": 1.68, "Hf": 1.84, "Pd": -1.03, "Ga": 0.31}, "mean_basin_volumes_Å3": {"Sc": 11.0, "Hf": 14.1, "Pd": 20.1, "Ga": 14.9}}, "structure": {"cell": {"a": 4.272, "c": 8.553}, "sites": [["Sc", "1a", 0, 0, 0], ["Hf", "1d", "1/3", "2/3", 0.5], ["Pd", "2g", 0, 0, 0.3393], ["Pd", "2h", "1/3", "2/3", 0.1666], ["Ga", "2i", "2/3", "1/3", 0.2444]], "relaxed_in": "r²SCAN", "starting_structure": "a calculated one from the Open Quantum Materials Database"}, "ground_state": {"method": "r²SCAN", "program": "our DFT code", "energy_above_hull_meV_per_atom": 26, "magnetic_order": "none"}, "run_times": {"this_property": ["Our DFT code, r²SCAN single point with Bader charges (8 atoms, 864 k-points): 34 s on 4 vCPUs (AMD EPYC)."]}}